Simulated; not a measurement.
{"formula": "RuPd12Pt3", "space_group": "P4/mmm", "property": "magnetic ground state among collinear orders", "method": {"name": "r²SCAN", "program": "dft", "known_error": "On metals with no moment on V to Ni or in an f shell in our tests, it told rightly whether a magnet has a net moment or is an antiferromagnet in 4 of 7, gave moments to 7 of 18 that have no magnetic order, and made weak magnets' moments several times too large. Its competing phases and elements may have used any of our builds. Put on one zero, their energies agreed within 0.13 meV per atom in nine of ten, but about one magnetic run in fifty ended in another state."}, "notes": ["The moments are spins alone, and a site's is that within a sphere whose radius is about 0.4 of its atom's shortest bond.", "A label such as Pd1 counts that element's sites, in the structure's order.", "The values with spin–orbit coupling rest on a further run, with no atom moved and the spins started along c. All the others leave it out.", "The magnetic orders were compared without spin–orbit coupling, which is strong on Ru, and can change which is lowest.", "r²SCAN can give a metal moments that are too large, or that the real one lacks, and can choose the wrong order."], "caution": "Some of these results are doubtful; see the notes after them.", "structure": {"cell": {"a": 3.919, "c": 15.627}, "sites": [["Ru", "1a", 0, 0, 0], ["Pd", "1c", 0.5, 0.5, 0], ["Pd", "1d", 0.5, 0.5, 0.5], ["Pd", "2h", 0.5, 0.5, 0.2484], ["Pd", "4i", 0, 0.5, 0.1224], ["Pd", "4i", 0, 0.5, 0.3751], ["Pt", "1b", 0, 0, 0.5], ["Pt", "2g", 0, 0, 0.2508]], "relaxed_in": "r²SCAN", "starting_structure": "a calculated one from the Alexandria database"}, "values": {"magnetic_order": "ferromagnetic", "kind_of_order_is_decided_in_this_method": true, "net_moment_μB_per_formula_unit": 7.59, "magnetisation_T": 0.37, "site_moments_μB": {"Ru": 2.33, "Pd1": 0.49, "Pd2": 0.35, "Pd3": 0.33, "Pd4": 0.4, "Pd5": 0.34, "Pt1": 0.42, "Pt2": 0.29}, "spin_polarisation_at_fermi_level_percent": -31, "with_spin_orbit": {"sizes_of_spin_moments_μB": {"Ru": 2.28, "Pd": {"from": 0.19, "to": 0.46}, "Pt": 0.17}, "net_spin_moment_μB_per_formula_unit": 5.95}, "without_it_on_the_same_k_points": {"sizes_of_spin_moments_μB": {"Ru": 2.29, "Pd": {"from": 0.3, "to": 0.48}, "Pt": {"from": 0.23, "to": 0.37}}, "net_spin_moment_μB_per_formula_unit": 7.04}, "list_of_orders": [{"order": "parallel spins", "energy_meV_per_magnetic_atom": 0}, {"order": "spins opposed in none of the Ru–Ru pairs at 3.93 Å and half at 15.55 Å", "energy_meV_per_magnetic_atom": 16.4}, {"order": "spins opposed in none of the Ru–Ru pairs at 3.93 Å and all at 15.55 Å", "energy_meV_per_magnetic_atom": 38}, {"order": "spins opposed in half of the Ru–Ru pairs at 3.93 Å and none at 15.55 Å", "energy_meV_per_magnetic_atom": 49}, {"order": "spins opposed in all of the Ru–Ru pairs at 3.93 Å and all at 15.55 Å", "energy_meV_per_magnetic_atom": 146}]}, "ground_state": {"method": "r²SCAN", "program": "dft", "energy_above_hull_meV_per_atom": 40}, "notes_on_the_results": {"notes": ["By their coarse meshes of k-points, the list's energies can be several meV off.", "The polarisation is averaged over about 0.1 eV, and is negative since it favours the minority spin.", "This is the lowest state found from nine collinear starts. The list's distances and energies, per Ru, are from rougher runs with fewer k-points, on the structure relaxed from parallel spins. With the two compared states relaxed and with the full k-points, the best other state of short period (spins opposed in none of the pairs at 3.93 Å and all at 15.55 Å) lies 24 meV per Ru higher. An order that turns over less often, as with two layers up and two down, or unevenly, as with one spin in four, lies closer to parallel spins, at +14.9 meV per Ru with the full k-points, but isn't counted as the best other state. The list leaves out further states, from +53 up."]}}